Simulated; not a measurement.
{"series": "Fluorite oxides with 1 Ca on cation sites and 1 anion vacancy, in a cell of 32 formula units, as a (111) film at -1% strain", "what_changes": "the host", "about": "These values are gathered from the members' own records, and the series may have further members that aren't given here. A pair of members is compared in the methods that have both. The methods disagree on it if two put it in opposite orders, each by more than any stated margin, and it's otherwise too close to tell if one is within that margin. Signs are counted likewise. A percentage is null where the mean size is within the margin. Agreement between methods doesn't show that they're right.", "quantities": [{"quantity": "the monoclinic (P2₁/c) phase's energy over that of the polar phase in the film's named orientation, in meV per formula unit", "methods_and_checks": ["DFT, from structures that the learned potential PET-MAD proposed. Each semilocal functional has its own relaxations, and any other method is a single point on those of r²SCAN+rVV10. A film is a bulk cell, strained from its own composition's stress-free polar phase. This phase takes its lowest orientation on that plane in r²SCAN+rVV10, while the polar one that it's set against isn't turned. The other methods mostly keep that orientation, which needn't be their lowest. The nearest checks against measurements follow, for r²SCAN+rVV10. The tetragonal phase's energy over the monoclinic's at 0 K, against the heats of that change in hot HfO2 and ZrO2: 28% too high on 2 values (mark 30%); the change is 98% off. This missed our marks. Whether the dopants with which one lab found a high remanent polarisation (Y, La, Sr, Ba, Nd, Sm and Er) favour polar over monoclinic HfO2, at 6.25%, more than those with a low one (Al, Ga, In, Mg, Co and Ni): 42 of 42 pairs go the right way. This met our marks. The order within either group wasn't tested. Which way HfO2's phases move with more Y, Sr, Ba, Mg or Ce, against experiment: 5 of 6 go the right way. This met our marks. The wrong one is Mg's."], "members": [{"member": "Hf0.5Zr0.5O2", "note": "Its own record lists a doubt. The cell that is listed as the monoclinic phase is strongly distorted, and lies 41% of the way to the tetragonal phase. In LDA, the monoclinic phase relaxed to a structure nearer to the tetragonal phase.", "r²SCAN": 17.6, "PBEsol": 25.6, "HSE06": 6.3}, {"member": "HfO2", "note": "A cell that was begun as the Pbcn phase ended nearest to the monoclinic one, 4.8 meV per formula unit lower in r²SCAN+rVV10, and isn't counted. Its own record lists a doubt. The cell that is listed as the monoclinic phase is strongly distorted, and lies 32% of the way to the tetragonal phase.", "r²SCAN": 15.8, "PBEsol": 24.6, "LDA": 44.3, "HSE06": 0.3}, {"member": "ZrO2", "note": "No value, as the monoclinic phase relaxed to a structure nearer to the tetragonal phase."}]}, {"quantity": "the tetragonal (P4₂/nmc) phase's energy over that of the polar phase in the film's named orientation, in meV per formula unit", "methods_and_checks": ["DFT, from structures that the learned potential PET-MAD proposed. Each semilocal functional has its own relaxations, and any other method is a single point on those of r²SCAN+rVV10. A film is a bulk cell, strained from its own composition's stress-free polar phase. This phase takes its lowest orientation on that plane in r²SCAN+rVV10, while the polar one that it's set against isn't turned. The other methods mostly keep that orientation, which needn't be their lowest. The nearest checks against measurements follow, for r²SCAN+rVV10. The tetragonal phase's energy over the monoclinic's at 0 K, against the heats of that change in hot HfO2 and ZrO2: 28% too high on 2 values (mark 30%); the change is 98% off. This missed our marks. Whether the dopants with which one lab found a high remanent polarisation (Y, La, Sr, Ba, Nd, Sm and Er) favour polar over monoclinic HfO2, at 6.25%, more than those with a low one (Al, Ga, In, Mg, Co and Ni): 42 of 42 pairs go the right way. This met our marks. The order within either group wasn't tested. Which way HfO2's phases move with more Y, Sr, Ba, Mg or Ce, against experiment: 5 of 6 go the right way. This met our marks. The wrong one is Mg's."], "members": [{"member": "Hf0.5Zr0.5O2", "note": "Its own record lists a doubt. The cell that is listed as tetragonal is so only on average. It has distorted with the cell's own period, and only 41% of the Hf and Zr that could have eight bonds keep them. An undistorted tetragonal phase would lie higher.", "r²SCAN+rVV10": 29.0, "r²SCAN": 30.9, "PBEsol": 26.1, "LDA": 17.7, "HSE06": 27.6}, {"member": "HfO2", "note": "Its own record lists a doubt. The cell that is listed as tetragonal is so only on average. It has distorted with the cell's own period, and only 41% of the Hf and Zr that could have eight bonds keep them. An undistorted tetragonal phase would lie higher.", "r²SCAN+rVV10": 46.0, "r²SCAN": 46.8, "PBEsol": 41.2, "LDA": 36.4, "HSE06": 38.3}, {"member": "ZrO2", "r²SCAN+rVV10": 7.2, "r²SCAN": 12.6, "PBEsol": 7.6, "LDA": -10.7, "HSE06": 13.8}], "agreement": {"margin": 2.0, "all methods": {"on_each_member's_sign": {"agree": 2, "disagree": 1}, "on_each_pair's_order": {"agree": 3, "disagree": 0}}, "r²SCAN against r²SCAN+rVV10": {"on_each_member's_sign": {"agree": 3, "disagree": 0}, "on_each_pair's_order": {"agree": 3, "disagree": 0}, "mean_difference": 2.7, "mean_absolute_difference_as_percent_of_the_mean_size": 9.9, "mean_absolute_difference_in_changes_between_members_as_percent_of_their_mean_size": 11.9}, "PBEsol against r²SCAN+rVV10": {"on_each_member's_sign": {"agree": 3, "disagree": 0}, "on_each_pair's_order": {"agree": 3, "disagree": 0}, "mean_difference": -2.43, "mean_absolute_difference_as_percent_of_the_mean_size": 9.9, "mean_absolute_difference_in_changes_between_members_as_percent_of_their_mean_size": 13.4}, "LDA against r²SCAN+rVV10": {"on_each_member's_sign": {"agree": 2, "disagree": 1}, "on_each_pair's_order": {"agree": 3, "disagree": 0}, "mean_difference": -12.9, "mean_absolute_difference_as_percent_of_the_mean_size": 47.2, "mean_absolute_difference_in_changes_between_members_as_percent_of_their_mean_size": 21.4}, "HSE06 against r²SCAN+rVV10": {"on_each_member's_sign": {"agree": 3, "disagree": 0}, "on_each_pair's_order": {"agree": 3, "disagree": 0}, "mean_difference": -0.833, "mean_absolute_difference_as_percent_of_the_mean_size": 19.1, "mean_absolute_difference_in_changes_between_members_as_percent_of_their_mean_size": 36.9}}}, {"quantity": "the best-oriented polar phase's energy over that of the polar phase in the film's named orientation, in meV per formula unit", "methods_and_checks": ["DFT, from structures that the learned potential PET-MAD proposed. Each semilocal functional has its own relaxations, and any other method is a single point on those of r²SCAN+rVV10. A film is a bulk cell, strained from its own composition's stress-free polar phase. This phase takes its lowest orientation on that plane in r²SCAN+rVV10, while the polar one that it's set against isn't turned. The other methods mostly keep that orientation, which needn't be their lowest. The nearest checks against measurements follow, for r²SCAN+rVV10. The tetragonal phase's energy over the monoclinic's at 0 K, against the heats of that change in hot HfO2 and ZrO2: 28% too high on 2 values (mark 30%); the change is 98% off. This missed our marks. Whether the dopants with which one lab found a high remanent polarisation (Y, La, Sr, Ba, Nd, Sm and Er) favour polar over monoclinic HfO2, at 6.25%, more than those with a low one (Al, Ga, In, Mg, Co and Ni): 42 of 42 pairs go the right way. This met our marks. The order within either group wasn't tested. Which way HfO2's phases move with more Y, Sr, Ba, Mg or Ce, against experiment: 5 of 6 go the right way. This met our marks. The wrong one is Mg's."], "members": [{"member": "Hf0.5Zr0.5O2", "r²SCAN+rVV10": 0.0, "r²SCAN": 0.0, "PBEsol": 0.0, "LDA": 0.0, "HSE06": 0.0}, {"member": "HfO2", "r²SCAN+rVV10": 0.0, "r²SCAN": 0.0, "PBEsol": 0.0, "LDA": 0.0, "HSE06": 0.0}, {"member": "ZrO2", "r²SCAN+rVV10": 0.0, "r²SCAN": 0.0, "PBEsol": 0.0, "LDA": 0.0, "HSE06": 0.0}], "agreement": {"margin": 2.0, "all methods": {"on_each_member's_sign": {"agree": 0, "disagree": 0, "too_close_to_tell": 3}, "on_each_pair's_order": {"agree": 0, "disagree": 0, "too_close_to_tell": 3}}, "r²SCAN against r²SCAN+rVV10": {"on_each_member's_sign": {"agree": 0, "disagree": 0, "too_close_to_tell": 3}, "on_each_pair's_order": {"agree": 0, "disagree": 0, "too_close_to_tell": 3}, "mean_difference": 0.0, "mean_absolute_difference_as_percent_of_the_mean_size": null, "mean_absolute_difference_in_changes_between_members_as_percent_of_their_mean_size": null}, "PBEsol against r²SCAN+rVV10": {"on_each_member's_sign": {"agree": 0, "disagree": 0, "too_close_to_tell": 3}, "on_each_pair's_order": {"agree": 0, "disagree": 0, "too_close_to_tell": 3}, "mean_difference": 0.0, "mean_absolute_difference_as_percent_of_the_mean_size": null, "mean_absolute_difference_in_changes_between_members_as_percent_of_their_mean_size": null}, "LDA against r²SCAN+rVV10": {"on_each_member's_sign": {"agree": 0, "disagree": 0, "too_close_to_tell": 3}, "on_each_pair's_order": {"agree": 0, "disagree": 0, "too_close_to_tell": 3}, "mean_difference": 0.0, "mean_absolute_difference_as_percent_of_the_mean_size": null, "mean_absolute_difference_in_changes_between_members_as_percent_of_their_mean_size": null}, "HSE06 against r²SCAN+rVV10": {"on_each_member's_sign": {"agree": 0, "disagree": 0, "too_close_to_tell": 3}, "on_each_pair's_order": {"agree": 0, "disagree": 0, "too_close_to_tell": 3}, "mean_difference": 0.0, "mean_absolute_difference_as_percent_of_the_mean_size": null, "mean_absolute_difference_in_changes_between_members_as_percent_of_their_mean_size": null}}}, {"quantity": "the polar phase's gap, in eV", "methods_and_checks": ["DFT, from structures that the learned potential PET-MAD proposed. Each semilocal functional has its own relaxations, and any other method is a single point on those of r²SCAN+rVV10. A film is a bulk cell, strained from its own composition's stress-free polar phase. The gap counts a defect's level. The nearest checks against measurements follow. The HSE06 gap, against a film of Hf0.5Zr0.5O2: 6% too high on 1 value (mark 10%). This met our marks."], "members": [{"member": "Hf0.5Zr0.5O2", "r²SCAN+rVV10": 3.99, "r²SCAN": 4.06, "PBEsol": 3.58, "LDA": 3.55, "HSE06": 5.14}, {"member": "HfO2", "r²SCAN+rVV10": 4.06, "r²SCAN": 4.15, "PBEsol": 3.66, "LDA": 3.61, "HSE06": 5.23}, {"member": "ZrO2", "r²SCAN+rVV10": 3.9, "r²SCAN": 3.97, "PBEsol": 3.51, "LDA": 3.48, "HSE06": 5.04}], "agreement": {"margin": 0.03, "all methods": {"on_each_member's_sign": {"agree": 3, "disagree": 0}, "on_each_pair's_order": {"agree": 3, "disagree": 0}}, "r²SCAN against r²SCAN+rVV10": {"on_each_member's_sign": {"agree": 3, "disagree": 0}, "on_each_pair's_order": {"agree": 3, "disagree": 0}, "mean_difference": 0.0767, "mean_absolute_difference_as_percent_of_the_mean_size": 1.9, "mean_absolute_difference_in_changes_between_members_as_percent_of_their_mean_size": 12.5}, "PBEsol against r²SCAN+rVV10": {"on_each_member's_sign": {"agree": 3, "disagree": 0}, "on_each_pair's_order": {"agree": 3, "disagree": 0}, "mean_difference": -0.4, "mean_absolute_difference_as_percent_of_the_mean_size": 10.0, "mean_absolute_difference_in_changes_between_members_as_percent_of_their_mean_size": 12.5}, "LDA against r²SCAN+rVV10": {"on_each_member's_sign": {"agree": 3, "disagree": 0}, "on_each_pair's_order": {"agree": 3, "disagree": 0}, "mean_difference": -0.437, "mean_absolute_difference_as_percent_of_the_mean_size": 11.0, "mean_absolute_difference_in_changes_between_members_as_percent_of_their_mean_size": 18.7}, "HSE06 against r²SCAN+rVV10": {"on_each_member's_sign": {"agree": 3, "disagree": 0}, "on_each_pair's_order": {"agree": 3, "disagree": 0}, "mean_difference": 1.15, "mean_absolute_difference_as_percent_of_the_mean_size": 29.0, "mean_absolute_difference_in_changes_between_members_as_percent_of_their_mean_size": 18.8}}}, {"quantity": "the barrier to uniform reversal by the tetragonal structure, in meV per formula unit", "methods_and_checks": ["DFT, from structures that the learned potential PET-MAD proposed. Each semilocal functional has its own relaxations, and any other method is a single point on those of r²SCAN+rVV10. A film is a bulk cell, strained from its own composition's stress-free polar phase. A barrier is its top over the starting state, so it leaves out the larger climb from any lower structure on the way. Barriers have no measured values. The nearest checks against measurements follow, for r²SCAN+rVV10. The steepest slope of a uniform reversal's energy against its polarisation, on the route where it's least, against the coercive fields along c of (111) HfO2 films with Ce, Y or Zr: 7.7 times as large on 5 values (mark 50%). This missed our marks. Films switch by nuclei and moving walls."], "members": [{"member": "Hf0.5Zr0.5O2", "r²SCAN+rVV10": 53.0, "r²SCAN": 52.2, "PBEsol": 50.2, "LDA": 47.2, "HSE06": 48.6}, {"member": "HfO2", "r²SCAN+rVV10": 69.9, "r²SCAN": 68.5, "PBEsol": 64.7, "LDA": 63.0, "HSE06": 62.0}, {"member": "ZrO2", "r²SCAN+rVV10": 34.7, "r²SCAN": 33.9, "PBEsol": 33.5, "LDA": 30.0, "HSE06": 32.3}], "agreement": {"margin": 2.0, "all methods": {"on_each_member's_sign": {"agree": 3, "disagree": 0}, "on_each_pair's_order": {"agree": 3, "disagree": 0}}, "r²SCAN against r²SCAN+rVV10": {"on_each_member's_sign": {"agree": 3, "disagree": 0}, "on_each_pair's_order": {"agree": 3, "disagree": 0}, "mean_difference": -1.0, "mean_absolute_difference_as_percent_of_the_mean_size": 1.9, "mean_absolute_difference_in_changes_between_members_as_percent_of_their_mean_size": 1.7}, "PBEsol against r²SCAN+rVV10": {"on_each_member's_sign": {"agree": 3, "disagree": 0}, "on_each_pair's_order": {"agree": 3, "disagree": 0}, "mean_difference": -3.07, "mean_absolute_difference_as_percent_of_the_mean_size": 5.8, "mean_absolute_difference_in_changes_between_members_as_percent_of_their_mean_size": 11.4}, "LDA against r²SCAN+rVV10": {"on_each_member's_sign": {"agree": 3, "disagree": 0}, "on_each_pair's_order": {"agree": 3, "disagree": 0}, "mean_difference": -5.8, "mean_absolute_difference_as_percent_of_the_mean_size": 11.0, "mean_absolute_difference_in_changes_between_members_as_percent_of_their_mean_size": 6.3}, "HSE06 against r²SCAN+rVV10": {"on_each_member's_sign": {"agree": 3, "disagree": 0}, "on_each_pair's_order": {"agree": 3, "disagree": 0}, "mean_difference": -4.9, "mean_absolute_difference_as_percent_of_the_mean_size": 9.3, "mean_absolute_difference_in_changes_between_members_as_percent_of_their_mean_size": 15.6}}}, {"quantity": "the barrier to uniform reversal across the cation planes, in meV per formula unit", "methods_and_checks": ["DFT, from structures that the learned potential PET-MAD proposed. Each semilocal functional has its own relaxations, and any other method is a single point on those of r²SCAN+rVV10. A film is a bulk cell, strained from its own composition's stress-free polar phase. A barrier is its top over the starting state, so it leaves out the larger climb from any lower structure on the way. Barriers have no measured values. The nearest checks against measurements follow, for r²SCAN+rVV10. The steepest slope of a uniform reversal's energy against its polarisation, on the route where it's least, against the coercive fields along c of (111) HfO2 films with Ce, Y or Zr: 7.7 times as large on 5 values (mark 50%). This missed our marks. Films switch by nuclei and moving walls."], "members": [{"member": "Hf0.5Zr0.5O2", "r²SCAN+rVV10": 146.3, "r²SCAN": 157.6, "PBEsol": 147.4, "LDA": 147.8, "HSE06": 175.6}, {"member": "HfO2", "r²SCAN+rVV10": 160.3, "r²SCAN": 172.7, "PBEsol": 160.0, "LDA": 156.2, "HSE06": 186.2}, {"member": "ZrO2", "r²SCAN+rVV10": 127.3, "r²SCAN": 138.6, "PBEsol": 131.8, "LDA": 130.1, "HSE06": 158.7}], "agreement": {"margin": 2.0, "all methods": {"on_each_member's_sign": {"agree": 3, "disagree": 0}, "on_each_pair's_order": {"agree": 3, "disagree": 0}}, "r²SCAN against r²SCAN+rVV10": {"on_each_member's_sign": {"agree": 3, "disagree": 0}, "on_each_pair's_order": {"agree": 3, "disagree": 0}, "mean_difference": 11.7, "mean_absolute_difference_as_percent_of_the_mean_size": 8.1, "mean_absolute_difference_in_changes_between_members_as_percent_of_their_mean_size": 3.3}, "PBEsol against r²SCAN+rVV10": {"on_each_member's_sign": {"agree": 3, "disagree": 0}, "on_each_pair's_order": {"agree": 3, "disagree": 0}, "mean_difference": 1.77, "mean_absolute_difference_as_percent_of_the_mean_size": 1.4, "mean_absolute_difference_in_changes_between_members_as_percent_of_their_mean_size": 14.5}, "LDA against r²SCAN+rVV10": {"on_each_member's_sign": {"agree": 3, "disagree": 0}, "on_each_pair's_order": {"agree": 3, "disagree": 0}, "mean_difference": 0.0667, "mean_absolute_difference_as_percent_of_the_mean_size": 1.9, "mean_absolute_difference_in_changes_between_members_as_percent_of_their_mean_size": 20.9}, "HSE06 against r²SCAN+rVV10": {"on_each_member's_sign": {"agree": 3, "disagree": 0}, "on_each_pair's_order": {"agree": 3, "disagree": 0}, "mean_difference": 28.9, "mean_absolute_difference_as_percent_of_the_mean_size": 20.0, "mean_absolute_difference_in_changes_between_members_as_percent_of_their_mean_size": 16.7}}}, {"quantity": "the barrier on the lowest free path found, in meV per formula unit", "methods_and_checks": ["DFT, from structures that the learned potential PET-MAD proposed. Each semilocal functional has its own relaxations, and any other method is a single point on those of r²SCAN+rVV10. A film is a bulk cell, strained from its own composition's stress-free polar phase. A barrier is its top over the starting state, so it leaves out the larger climb from any lower structure on the way. On a free path the rows of atoms needn't reverse in step, so its barrier depends on the cell's size. The main method is r²SCAN+rVV10. The other methods have only the saddle that is highest in the main one. Barriers have no measured values. The nearest checks against measurements follow, for r²SCAN+rVV10. The steepest slope of a uniform reversal's energy against its polarisation, on the route where it's least, against the coercive fields along c of (111) HfO2 films with Ce, Y or Zr: 7.7 times as large on 5 values (mark 50%). This missed our marks. Films switch by nuclei and moving walls."], "members": [{"member": "Hf0.5Zr0.5O2", "r²SCAN+rVV10": 40.9, "r²SCAN": 40.4, "PBEsol": 37.5, "LDA": 40.6, "HSE06": 41.0}, {"member": "HfO2", "r²SCAN+rVV10": 40.8, "r²SCAN": 40.1, "PBEsol": 37.3, "LDA": 40.2, "HSE06": 38.4}, {"member": "ZrO2", "r²SCAN+rVV10": 27.6, "r²SCAN": 27.4, "PBEsol": 26.5, "LDA": 22.5, "HSE06": 26.3}], "agreement": {"margin": 2.0, "all methods": {"on_each_member's_sign": {"agree": 3, "disagree": 0}, "on_each_pair's_order": {"agree": 2, "disagree": 0, "too_close_to_tell": 1}}, "r²SCAN against r²SCAN+rVV10": {"on_each_member's_sign": {"agree": 3, "disagree": 0}, "on_each_pair's_order": {"agree": 2, "disagree": 0, "too_close_to_tell": 1}, "mean_difference": -0.467, "mean_absolute_difference_as_percent_of_the_mean_size": 1.3, "mean_absolute_difference_in_changes_between_members_as_percent_of_their_mean_size": 3.8}, "PBEsol against r²SCAN+rVV10": {"on_each_member's_sign": {"agree": 3, "disagree": 0}, "on_each_pair's_order": {"agree": 2, "disagree": 0, "too_close_to_tell": 1}, "mean_difference": -2.67, "mean_absolute_difference_as_percent_of_the_mean_size": 7.3, "mean_absolute_difference_in_changes_between_members_as_percent_of_their_mean_size": 18.0}, "LDA against r²SCAN+rVV10": {"on_each_member's_sign": {"agree": 3, "disagree": 0}, "on_each_pair's_order": {"agree": 2, "disagree": 0, "too_close_to_tell": 1}, "mean_difference": -2.0, "mean_absolute_difference_as_percent_of_the_mean_size": 5.5, "mean_absolute_difference_in_changes_between_members_as_percent_of_their_mean_size": 36.1}, "HSE06 against r²SCAN+rVV10": {"on_each_member's_sign": {"agree": 3, "disagree": 0}, "on_each_pair's_order": {"agree": 2, "disagree": 0, "too_close_to_tell": 1}, "mean_difference": -1.2, "mean_absolute_difference_as_percent_of_the_mean_size": 3.5, "mean_absolute_difference_in_changes_between_members_as_percent_of_their_mean_size": 18.8}}}, {"quantity": "the polarisation that reverses by the tetragonal structure, in μC/cm²", "methods_and_checks": ["DFT, from structures that the learned potential PET-MAD proposed. Each semilocal functional has its own relaxations, and any other method is a single point on those of r²SCAN+rVV10. A film is a bulk cell, strained from its own composition's stress-free polar phase. The nearest checks against measurements follow, for r²SCAN+rVV10. The polarisation by the tetragonal route, against spontaneous ones inferred from Y-doped HfO2 films: 12% off on 3 values (mark 20%). This met our marks. That polarisation, against √3 times the remanent one of (111) HfO2 films with Ce, Y or Zr: 2.1 times as large on 5 values (mark 20%); the changes are 46% off; 2 of 2 go the right way. This missed our marks. A remanent value counts only the part of a film that is polar and switches."], "members": [{"member": "Hf0.5Zr0.5O2", "r²SCAN+rVV10": 50.7, "r²SCAN": 49.1, "PBEsol": 51.3, "LDA": 53.0}, {"member": "HfO2", "r²SCAN+rVV10": 51.3, "r²SCAN": 49.7, "PBEsol": 51.6, "LDA": 53.8}, {"member": "ZrO2", "r²SCAN+rVV10": 50.4, "r²SCAN": 48.7, "PBEsol": 51.1, "LDA": 52.5}], "agreement": {"margin": 0.3, "all methods": {"on_each_member's_sign": {"agree": 3, "disagree": 0}, "on_each_pair's_order": {"agree": 1, "disagree": 0, "too_close_to_tell": 2}}, "r²SCAN against r²SCAN+rVV10": {"on_each_member's_sign": {"agree": 3, "disagree": 0}, "on_each_pair's_order": {"agree": 2, "disagree": 0, "too_close_to_tell": 1}, "mean_difference": -1.63, "mean_absolute_difference_as_percent_of_the_mean_size": 3.2, "mean_absolute_difference_in_changes_between_members_as_percent_of_their_mean_size": 11.1}, "PBEsol against r²SCAN+rVV10": {"on_each_member's_sign": {"agree": 3, "disagree": 0}, "on_each_pair's_order": {"agree": 1, "disagree": 0, "too_close_to_tell": 2}, "mean_difference": 0.533, "mean_absolute_difference_as_percent_of_the_mean_size": 1.0, "mean_absolute_difference_in_changes_between_members_as_percent_of_their_mean_size": 44.4}, "LDA against r²SCAN+rVV10": {"on_each_member's_sign": {"agree": 3, "disagree": 0}, "on_each_pair's_order": {"agree": 2, "disagree": 0, "too_close_to_tell": 1}, "mean_difference": 2.3, "mean_absolute_difference_as_percent_of_the_mean_size": 4.5, "mean_absolute_difference_in_changes_between_members_as_percent_of_their_mean_size": 44.4}}}, {"quantity": "the polarisation that reverses across the cation planes, in μC/cm²", "methods_and_checks": ["DFT, from structures that the learned potential PET-MAD proposed. Each semilocal functional has its own relaxations, and any other method is a single point on those of r²SCAN+rVV10. A film is a bulk cell, strained from its own composition's stress-free polar phase. The nearest checks against measurements follow, for r²SCAN+rVV10. The polarisation by the tetragonal route, against spontaneous ones inferred from Y-doped HfO2 films: 12% off on 3 values (mark 20%). This met our marks. That polarisation, against √3 times the remanent one of (111) HfO2 films with Ce, Y or Zr: 2.1 times as large on 5 values (mark 20%); the changes are 46% off; 2 of 2 go the right way. This missed our marks. A remanent value counts only the part of a film that is polar and switches."], "members": [{"member": "Hf0.5Zr0.5O2", "r²SCAN+rVV10": 65.0, "r²SCAN": 66.2, "PBEsol": 64.9, "LDA": 65.0}, {"member": "HfO2", "r²SCAN+rVV10": 65.5, "r²SCAN": 66.7, "PBEsol": 65.4, "LDA": 65.3}, {"member": "ZrO2", "r²SCAN+rVV10": 64.3, "r²SCAN": 65.5, "PBEsol": 64.3, "LDA": 64.6}], "agreement": {"margin": 0.3, "all methods": {"on_each_member's_sign": {"agree": 3, "disagree": 0}, "on_each_pair's_order": {"agree": 2, "disagree": 0, "too_close_to_tell": 1}}, "r²SCAN against r²SCAN+rVV10": {"on_each_member's_sign": {"agree": 3, "disagree": 0}, "on_each_pair's_order": {"agree": 3, "disagree": 0}, "mean_difference": 1.2, "mean_absolute_difference_as_percent_of_the_mean_size": 1.8, "mean_absolute_difference_in_changes_between_members_as_percent_of_their_mean_size": 0.0}, "PBEsol against r²SCAN+rVV10": {"on_each_member's_sign": {"agree": 3, "disagree": 0}, "on_each_pair's_order": {"agree": 3, "disagree": 0}, "mean_difference": -0.0667, "mean_absolute_difference_as_percent_of_the_mean_size": 0.1, "mean_absolute_difference_in_changes_between_members_as_percent_of_their_mean_size": 8.3}, "LDA against r²SCAN+rVV10": {"on_each_member's_sign": {"agree": 3, "disagree": 0}, "on_each_pair's_order": {"agree": 2, "disagree": 0, "too_close_to_tell": 1}, "mean_difference": 0.0333, "mean_absolute_difference_as_percent_of_the_mean_size": 0.3, "mean_absolute_difference_in_changes_between_members_as_percent_of_their_mean_size": 41.7}}}]}